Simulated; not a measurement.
{"formula": "Mn3Ge2", "space_group": "R-3m", "property": "electric field gradients and quadrupole couplings", "method": {"name": "r²SCAN", "program": "dft", "known_error": "In our tests on 74 crystals, none a known magnet or with a U, 83 quadrupole couplings lay typically 10% from the measured ones, but small ones can be far off, and in four salts with nearly degenerate d orbitals Fe's Mössbauer splittings were mostly 1.6 to 3 times too large."}, "notes": ["The gradients are for atoms at rest. Vzz is the tensor's principal value of largest size. A coupling is the size of eQVzz/h, for the isotope's tabulated quadrupole moment Q (Stone, IAEA, INDC(NDS)-0833, 2021). A site's number counts its element's sites in the structure's order.", "The remaining notes are on the crystal's structure and ground state.", "r²SCAN can give a metal moments that are too large, or that the real one lacks, and can choose the wrong order.", "r²SCAN's large moments on Mn made several metals' volumes over 5% too large in our tests."], "caution": "Some of these results are doubtful; see the notes after them.", "values": {"sites": {"Mn": {"Vzz_1e21_V_per_m2": -5.29, "asymmetry": 0.48, "isotope": "55Mn", "quadrupole_coupling_size_MHz": 42.2, "highest_NQR_line_MHz": 12.1}, "Ge1": {"Vzz_1e21_V_per_m2": 5.58, "asymmetry": 0.22, "isotope": "73Ge", "quadrupole_coupling_size_MHz": 26.5, "highest_NQR_line_MHz": 4.39}, "Ge2": {"Vzz_1e21_V_per_m2": -17.1, "asymmetry": 0.01, "isotope": "73Ge", "quadrupole_coupling_size_MHz": 81.1, "highest_NQR_line_MHz": 13.5}}}, "structure": {"cell": {"a": 5.215, "c": 19.206}, "sites": [["Mn", "18h", 0.1647, 0.8353, 0.4399], ["Ge", "6c", 0, 0, 0.1153], ["Ge", "6c", 0, 0, 0.332]], "relaxed_in": "r²SCAN", "starting_structure": "a calculated one from the Open Quantum Materials Database"}, "ground_state": {"method": "r²SCAN", "program": "dft", "energy_above_hull_meV_per_atom": 64, "magnetic_order": "antiferromagnetic"}, "notes_on_the_results": {"notes": ["By Löwdin's projections, Mn's d orbitals hold 5.80 electrons, and dxy + dx²−y² − (dxz + dyz)/2 − dz² is −0.16, with z along the axis of Vzz. These counts move charge from anions to cations, so they compare only between sites with like neighbours, and to about 0.03 electron. A positive imbalance makes Vzz more positive, but uneven p orbitals, which aren't counted, often outweigh it.", "At Ge1 and Ge2, a coarser mesh of k-points may change the gradient by up to a quarter, or by 0.04 × 10²¹ V/m² where it is small.", "The gradients are those of the magnetic state, whose order, uneven filling of the orbitals or slight distortion can give a site a gradient or an asymmetry that the structure's symmetry forbids. Where it makes a site's atoms differ, the largest is given. Vzz runs from −5.29 to −3.92 at Mn. An NQR line leaves out the hyperfine field of that order, which would split it.", "The remaining notes are on the crystal's structure and ground state.", "In its magnetic order, a distortion strains the crystal by up to 1.6% and shifts atoms by up to 0.06 Å, which is averaged out in the structure that is given."]}, "run_times": {"this_property": ["r²SCAN single point with electric field gradients, 2 runs (20 atoms, spin-polarised): 49 s (300 k-points) and 91 s (720 k-points) on 16 vCPUs (AMD EPYC).", "r²SCAN single point (20 atoms, 300 k-points, spin-polarised): 68 s on 16 vCPUs (AMD EPYC).", "Together these used 55 vCPU-minutes."]}}